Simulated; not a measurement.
{"material": "5 layers of WS₂, stacked as AbA BcB CbC BcB CaC", "series": ["5 layers of WS₂: the stacking changes"], "method": "Plane-wave PAW DFT in VASP, with static nuclei and a dipole correction, for a free-standing stack. It's relaxed in r²SCAN+rVV10 at 380 eV and 12×12 k-points, and again in each of rev-vdW-DF2, optB86b-vdW and LDA, on that method's own lattice. The lattice is the lone layer's. HSE06-D3(BJ) gives single points on the r²SCAN+rVV10 structures, at 350 eV and 6×6 k-points. Levels are generalised Kohn–Sham ones, on the mesh and the lines of symmetry, or for HSE06 on its mesh and at the main method's edges and valleys. Spin–orbit coupling is left out unless it's named, and starts with spin were tried in r²SCAN+rVV10. Each layer's type of structure is assumed, and it may never have been made in that form. The stacking is chosen, and keeps its threefold symmetry. It needn't be the lowest. The FFT grids are set by hand, so that compared runs share them, and VASP warns wherever one is under its accurate size.", "definitions": "A stacking's letters are its planes' sites from the bottom, with capitals for the anions and a space between layers. Two layers are parallel if the sites run the same way from the first plane of each to its second. The binding energy is against the layers alone on the same lattice, per area of one interface, and a spacing is between the facing planes of atoms. The potential's step is the electrostatic potential in the vacuum above less that below, and so is positive where the dipole points up. An electron's vacuum level is that much higher below than above. The polarisation is the dipole per area, which is ε₀ times the step. The moved electrons are those that cross the middle of a gap as the layers are put together.", "known_errors": ["Against measurements, r²SCAN+rVV10's mean absolute error, as a share of their mean, is 16% for the steps of BN's and four dichalcogenides' parallel stacks of 2 to 6 layers (chiefly Wang et al., arXiv:2108.07659, and Cao et al., arXiv:2407.20303; 14 values, mostly too low; 18% in changes between like cases, with 13 of 16 the right way; mark met); 0.3% for hexagonal layers' lattice constants, against their bulk crystals' (11 values, mostly too high; 2.2% in changes between like cases, with 53 of 53 the right way; mark met); 1.6% for the distances between layers' middles, against their bulk crystals' (13 values, mostly too high; 3.4% in changes between like cases, with 67 of 67 the right way; mark met). The marks are our own, and were set beforehand.", "r²SCAN+rVV10's steps are 10% off measured ones in bilayers and 20% in thicker stacks, for BN and dichalcogenides. It puts MoS₂'s above those of WS₂, MoSe₂ and WSe₂, where the one study of all four puts it lowest.", "The LDA has no long-range dispersion. Its binding energies in an early sample of bilayers differ from r²SCAN+rVV10's by 34% (144 cases, mostly below, and 50% at worst).", "Band edges and gaps weren't checked against measurements. These methods' gaps, HSE06's included, are usually under a free layer's quasiparticle gap."], "layers": [{"layer": "WS₂", "structure": "trigonal prismatic (H)", "r²SCAN+rVV10": {"own_lattice_constant_A": 3.173, "strain_percent": 0.0, "size_of_its_own_step_V": 0.0}}], "each_layer_against_the_one_below": ["parallel", "antiparallel", "antiparallel", "parallel"], "lattice_constant_A": {"r²SCAN+rVV10": 3.173, "rev-vdW-DF2": 3.17, "optB86b-vdW": 3.168, "LDA": 3.131}, "binding_energy_meV_per_A2": {"r²SCAN+rVV10": 22.52, "LDA": 12.38}, "spacings_from_the_bottom_A": {"r²SCAN+rVV10": [3.126, 3.125, 3.126, 3.126], "rev-vdW-DF2": [3.051, 3.055, 3.056, 3.051], "optB86b-vdW": [3.066, 3.073, 3.074, 3.067], "LDA": [2.941, 2.948, 2.949, 2.943]}, "potential's_step_mV": {"r²SCAN+rVV10": -108.9, "rev-vdW-DF2": -122.3, "optB86b-vdW": -115.2, "LDA": -158.1, "HSE06-D3(BJ)": -97.5}, "methods_agree_on_its_sign": "yes", "polarisation_pC_per_m": {"r²SCAN+rVV10": -0.964, "rev-vdW-DF2": -1.083, "optB86b-vdW": -1.02, "LDA": -1.4, "HSE06-D3(BJ)": -0.863}, "rise_of_the_mean_potential_at_the_atoms_from_each_layer_to_the_next_mV": {"r²SCAN+rVV10": [-47.1, -0.3, 0.0, -60.8], "rev-vdW-DF2": [-52.4, -0.7, 0.1, -68.3], "rev-vdW-DF2 with spin–orbit coupling": [-51.9, -0.9, 0.1, -67.8], "optB86b-vdW": [-49.8, -0.7, 0.1, -63.8], "LDA": [-66.2, -1.0, 0.1, -89.5], "HSE06": [-42.2, -0.4, 0.1, -54.5]}, "electrons_moved_up_across_each_gap_1e12_per_cm2": {"r²SCAN+rVV10": [1.66, -0.02, -0.03, 1.72]}, "gap_eV": {"r²SCAN+rVV10": 1.239, "rev-vdW-DF2": 1.065, "rev-vdW-DF2 with spin–orbit coupling": 0.986, "optB86b-vdW": 1.098, "LDA": 0.94, "HSE06": 1.684}, "valence_and_conduction_edges_against_the_vacuum_above_eV": {"r²SCAN+rVV10": [-5.383, -4.145], "rev-vdW-DF2": [-5.428, -4.363], "rev-vdW-DF2 with spin–orbit coupling": [-5.422, -4.436], "optB86b-vdW": [-5.394, -4.297], "LDA": [-5.368, -4.428], "HSE06": [-5.581, -3.897]}, "their_places": {"r²SCAN+rVV10": ["Γ, with 4%, 22%, 36%, 29% and 9% on the layers from the bottom", "0.53 of the way from Γ to K, with 11%, 26%, 36%, 23% and 5% on the layers from the bottom"], "rev-vdW-DF2 with spin–orbit coupling": ["Γ, with 4%, 21%, 35%, 30% and 9% on the layers from the bottom", "0.53 of the way from Γ to K, with 23%, 32%, 17%, 22% and 6% on the layers from the bottom"], "HSE06": ["Γ, with 4%, 23%, 36%, 29% and 8% on the layers from the bottom", "K, with 100%, 0%, 0%, 0% and 0% on the layers from the bottom"]}, "r²SCAN+rVV10_structure": {"cell_A": [[2.7482, -1.5867, 0.0], [2.7482, 1.5867, 0.0], [0.0, 0.0, 43.0]], "fractional_positions": {"S": "0.0000 0.0000 0.1727; 0.0000 0.0000 0.2454; 0.3333 0.3333 0.3181; 0.3333 0.3333 0.3909; 0.6667 0.6667 0.4636; 0.6667 0.6667 0.5364; 0.3333 0.3333 0.6091; 0.3333 0.3333 0.6819; 0.6667 0.6667 0.7546; 0.6667 0.6667 0.8274", "W": "0.3333 0.3333 0.2090; 0.6667 0.6667 0.3545; 0.3333 0.3333 0.5000; 0.6667 0.6667 0.6455; 0.0000 0.0000 0.7910"}}, "run_times": ["r²SCAN+rVV10 relaxation in VASP, 3 runs (3 atoms): 62 to 98 s each on 8 vCPUs (AMD EPYC).", "r²SCAN+rVV10 relaxation in VASP (15 atoms): 876 s on 16 vCPUs (AMD EPYC).", "r²SCAN+rVV10 single point and bands in VASP (15 atoms): 482 s on 32 vCPUs (AMD EPYC).", "rev-vdW-DF2 relaxation in VASP, 3 runs (3 to 15 atoms): 80 to 329 s each on 8 vCPUs (AMD EPYC).", "rev-vdW-DF2 single point and bands in VASP (15 atoms): 263 s on 16 vCPUs (AMD EPYC).", "rev-vdW-DF2 single point and bands with spin–orbit coupling in VASP (15 atoms): 1,140 s on 32 vCPUs (AMD EPYC).", "optB86b-vdW relaxation in VASP, 3 runs (3 to 15 atoms): 68 to 776 s each on 8 vCPUs (AMD EPYC).", "optB86b-vdW single point and bands in VASP (15 atoms): 180 s on 16 vCPUs (Intel Xeon).", "LDA relaxation in VASP, 3 runs (3 to 15 atoms): 35 to 616 s each on 8 vCPUs (AMD EPYC).", "LDA single point and bands in VASP (15 atoms): 265 s on 16 vCPUs (AMD EPYC).", "r²SCAN+rVV10 single points with spin in VASP (15 atoms): 1,352 s on 16 vCPUs (AMD EPYC).", "r²SCAN+rVV10 single points of the layers, together and alone, in VASP (15 atoms): 660 s on 16 vCPUs (AMD EPYC).", "HSE06-D3(BJ) single point in VASP (15 atoms): 1,167 s on 32 vCPUs (AMD EPYC)."]}